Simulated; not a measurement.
{"step": "Al(CH3CH(CH2)CH3)3* + Ti(CH3)Cl3* → Al(CH3CH(CH2)CH3)3Cl* + Ti(CH3)Cl2*", "abbreviations": {"CH3CH(CH2)CH3": "isobutyl, C4H9"}, "face": "γ-TiAl(110)", "about": "Part of a network of reactions for the thermal atomic layer deposition of TiAl on itself. The slab was cut from the crystal at rev-vdW-DF2's lattice (a = 2.808, c = 4.064 Å), and is 8.4 Å thick, with its lowest 57% of atoms held and Al outermost. Its indices are those of the usual four-atom cell, whose a is √2 times that one. In rev-vdW-DF2 it had the lowest surface energy, by only 1 to 3%, of 8 endings of 5 low-index faces that aren't polar, each in its smallest cell, at chemical potentials midway between those of the film's equilibria with its two neighbouring solids. In rev-vdW-DF2's tests of this slab with Cl, CO and an adatom, a finer k-mesh than the energies' moved an energy of adsorption by up to 0.02 eV (1.3%), a wider cell (where the site was the same) by 0.02 eV (1.4%), and more held layers by 0.09 eV (6.0%), where the percentages are of those energies' mean size. The film is taken to be this form of the crystal, though it may grow in another, or be amorphous. The clean slab has no moment in rev-vdW-DF2, but r²SCAN+rVV10 has a magnetic state that is 5 meV an atom lower, which isn't used.", "method": "Plane-wave PAW DFT in our DFT code. rev-vdW-DF2 made the structures and vibrations, from starts that learned potentials proposed, and r²SCAN+rVV10, optB88-vdW and RPBE are single points on those structures. optB88-vdW is close kin to rev-vdW-DF2, so their agreement shows little, and RPBE has no dispersion, so it binds large fragments too weakly. A star marks what is adsorbed. Each fragment is alone in its cell on a clean face, where a film that grows is crowded and rough. Energies are electronic, with no zero-point energy unless they say so. The slab is Al64Ti48, with its lowest 64 atoms held, in a cell of 1.83 nm² by 30 Å, with a dipole correction. Its k-mesh is 2×2 shifted for structures and 2×2 shifted for energies, which are extrapolated from a Gaussian smearing of 0.2 eV. Each energy had a search for lower electronic states. rev-vdW-DF2's also tested for a magnet, and the other methods have spin only where it found one. Wavenumbers are with the slab held still, so by the reduced mass the stretch of a bond to one of its atoms is too low, by up to about half where that atom is much the lighter. Reactants and products are each at their lowest found, and apart, from runs that aren't among those timed here. For a metal complex that any cycle doses, a whole silane, H2, O2, O3 and N2O, that is only among the forms in which it lands from the gas. Atoms count as bonded within 1.22 times the sum of their covalent radii plus 0.1 Å, and hollows of different stacking aren't told apart.", "search": "The learned potential PET-MAD began 36 scans and 80 guesses with the bonds half made, and refined the lowest, which it also tried at 24 other places. Another learned potential climbed from 32 copies of the lowest tops. DFT tried 3 of the lowest paths, and a lower one may exist. Moves between sites and conformers are taken to be faster than the step. One calculator jumped between all these structures, which is the likely cause of any warning on its trajectory's energy.", "known_errors": ["Against 15 barriers of small molecules on Ru, Rh, Ir and NiAl, derived from measurements (three are those of functionals that match molecular beams, one of them RPBE), the mean absolute error was 0.41 eV (46% of the mean size) in rev-vdW-DF2, 0.50 (55%) in r²SCAN+rVV10, 0.35 (39%) in optB88-vdW and 0.16 (18%) in RPBE. On average rev-vdW-DF2 put the 7 from the gas 0.56 eV (77%) too low, the 5 splittings on the surface 0.29 eV (31%) too low and the 3 recombinations 0.28 eV (22%) too high. In rev-vdW-DF2, 29 differences between them of over 0.2 eV (0.87 on average) were 58% off, and 86% had the right sign. So rev-vdW-DF2 missed our pass mark (0.2 eV and 25%, with differences under 50% off and 85% right in sign). RPBE met it. Trends between faces are barely tested. No measured case had a halogen, a precursor or a large ligand, or was on Mo or a silicide.", "In all 26 whole reactions that were checked against tabulated enthalpies (of metal halides, carbonyls and RuO₄), all four methods put the way from the gaseous precursor to the film too far uphill, by a mean 1.6 to 1.9 eV a molecule (47% to 57% of the mean size). Their spread doesn't show this error, and how it's shared among the steps is unknown.", "A random 162 steps were searched again on PET-MAD alone, about three times as hard and from another seed. In rev-vdW-DF2 its top was over 0.1 eV lower (about 14% of a typical barrier) in 24, and that much higher in 11. Only 10 of the lower ones were converged saddles that lead to the products, and those were at most 0.5 eV lower.", "As a test of the program alone, VASP made r²SCAN+rVV10 single points on the same structures for 1099 steps of smaller fragments without spin. Its barriers differed from our DFT code's by a mean 0.004 eV (0.6% of their mean size), and by at most 0.03."], "outcome": "The top is a saddle that was converged on DFT's forces, with a negative curvature along its mode. DFT relaxations from its two sides gave the structures before and after it. Those could stop at 0.05 eV/Å, so either may be a shelf and no true minimum. It's the highest point of a path of several stages, not all of which DFT followed.", "top_above_the_reactants_eV": {"rev-vdW-DF2": 0.53, "r²SCAN+rVV10": 0.75, "optB88-vdW": 0.36, "RPBE": 0.2, "range": "0.55 eV, 120% of their mean size (0.39 eV without RPBE)"}, "reaction_energy_eV": {"rev-vdW-DF2": 0.28, "r²SCAN+rVV10": 0.48, "optB88-vdW": 0.11, "RPBE": -0.03, "range": "0.51 eV, 227% of their mean size (0.37 eV without RPBE)", "signs": "too near zero to tell"}, "rates": {"about": "By transition-state theory, at kT/h over the highest in free energy of the top and the two sides, with no tunnelling, diffusion or count of equivalent paths. Where two fragments meet, a constant is per site, and is to be multiplied by both coverages. The adsorbate's atoms vibrate harmonically on a rigid slab, with imaginary modes and those under 50 cm⁻¹ raised to that, which understates the entropy of what is loosely bound.", "°C": [200, 300, 400], "forward": {"rev-vdW-DF2_zero_point_change_to_the_top_eV": -0.06, "rev-vdW-DF2_prefactor_over_the_top_at_300_°C_per_s": "2.2e+14", "log10_rate_constant_per_s": {"rev-vdW-DF2": [9.3, 10.3, 10.9], "r²SCAN+rVV10": [7.0, 8.3, 9.3], "optB88-vdW": [11.2, 11.8, 12.2], "RPBE": [12.8, 13.1, 13.1], "range": [5.8, 4.8, 3.8], "range_without_RPBE": [4.2, 3.5, 2.9]}}, "backward": {"rev-vdW-DF2_zero_point_change_to_the_top_eV": -0.02, "rev-vdW-DF2_prefactor_over_the_top_at_300_°C_per_s": "2.0e+13", "log10_rate_constant_per_s": {"rev-vdW-DF2": [10.8, 11.2, 11.6], "r²SCAN+rVV10": [10.6, 11.1, 11.5], "optB88-vdW": [10.9, 11.3, 11.7], "RPBE": [11.0, 11.4, 11.6], "range": [0.4, 0.3, 0.2], "range_without_RPBE": [0.3, 0.2, 0.2]}}}, "in_rev-vdW-DF2": {"apart": {"Al(CH3CH(CH2)CH3)3*": "Al to 2 Al and 1 Ti; C to 1 Al (×2)", "Ti(CH3)Cl3*": "Ti to 4 Al and 1 Ti; C to 1 Al; Cl to 1 Al (×3)", "Al(CH3CH(CH2)CH3)3Cl*": "Cl to 1 Al", "Ti(CH3)Cl2*": "Ti to 4 Al and 1 Ti; C to 1 Al; Cl to 1 Al (×2)"}, "along_the_path": {"before": {"eV_against_the_top_on_the_structures_mesh": -0.4, "parting_Ti41–Cl48_Å": 2.55, "forming_Al1–Cl48_Å": 2.6, "bonded": "Ti to 4 Al and 1 Ti; C to 1 Al; Cl to 1 Al (×3)"}, "top": {"eV_against_the_top_on_the_structures_mesh": 0.0, "parting_Ti41–Cl48_Å": 3.91, "forming_Al1–Cl48_Å": 2.49, "bonded": "Ti to 4 Al and 1 Ti; C to 1 Al; Cl to 1 Al (×2); Cl to 2 Al"}, "after": {"eV_against_the_top_on_the_structures_mesh": -0.11, "parting_Ti41–Cl48_Å": 5.03, "forming_Al1–Cl48_Å": 2.47, "bonded": "Ti to 4 Al and 1 Ti; C to 1 Al; Cl to 1 Al (×3)"}}, "at_the_top": {"bonds_to_the_slab_Å": {"Ti41–Ti(s)": [2.69], "Ti41–Al(s)": [2.7, 2.86, 2.95, 3.09], "C42–Al(s)": [2.19], "Cl46–Al(s)": [2.45], "Cl47–Al(s)": [2.5], "Cl48–Al(s)": [2.52, 2.77]}, "own_bonds_Å": {"Al1–C2": 1.99, "C2–C5": 1.54, "C5–C7": 1.53, "C5–C11": 1.53, "Al1–C15": 2.01, "C15–C18": 1.54, "C18–C20": 1.53, "C18–C24": 1.53, "Al1–C28": 2.0, "C28–C31": 1.54, "C31–C33": 1.53, "C31–C37": 1.53, "Ti41–C42": 2.23, "Ti41–Cl46": 2.38, "Ti41–Cl47": 2.35, "Al1–Cl48": 2.49}, "bader_charge_e": -1.9, "bader_charges_e": {"Al1": 2.26, "C2": -0.65, "C5": 0.09, "C7": 0.03, "C11": 0.02, "C15": -0.64, "C18": 0.08, "C20": 0.02, "C24": 0.02, "C28": -0.63, "C31": 0.09, "C33": 0.02, "C37": 0.02, "Ti41": 1.15, "C42": -0.72, "Cl46": -0.75, "Cl47": -0.73, "Cl48": -0.87}, "work_function_eV": {"clean": 4.27, "with_it": 4.58}, "d_band_centre_of_the_bonded_atoms_when_clean_eV": 1.13, "largest_move_of_a_slab_atom_Å": 0.16, "wavenumbers_cm-1": "18i 14i 24 34 41 47 50 58 61 63 64 70 75 82 89 91 108 113 124 136 143 149 158 160 164 170 179 215 223 238 242 247 247 268 273 279 282 296 303 330 344 345 374 380 392 403 407 414 422 552 561 597 622 627 641 647 705 801 802 805 894 896 900 923 928 930 931 934 937 972 980 994 1001 1035 1050 1111 1131 1145 1151 1154 1160 1174 1178 1187 1189 1288 1295 1297 1300 1302 1307 1336 1339 1344 1346 1357 1357 1363 1365 1373 1379 1388 1415 1427 1431 1431 1434 1438 1443 1445 1449 1450 1451 1453 2725 2735 2846 2858 2870 2874 2879 2880 2892 2906 2907 2909 2915 2922 2928 2929 2939 2954 2960 2976 2982 2987 2989 2990 2991 2997 2999 3000 3012 3017", "structure_Å": "Al1 0.00 0.00 3.74; C2 -0.66 -0.57 5.53; H3 -0.65 0.33 6.17; H4 -1.73 -0.87 5.46; C5 0.12 -1.69 6.25; H6 1.19 -1.40 6.29; C7 -0.37 -1.87 7.69; H8 0.21 -2.65 8.22; H9 -0.28 -0.94 8.26; H10 -1.43 -2.17 7.70; C11 0.04 -3.02 5.49; H12 0.48 -2.95 4.49; H13 -1.01 -3.33 5.37; H14 0.57 -3.82 6.04; C15 -0.72 1.73 3.01; H16 0.12 2.11 2.37; H17 -1.58 1.58 2.34; C18 -1.07 2.82 4.05; H19 -0.34 2.76 4.88; C20 -2.46 2.56 4.64; H21 -2.69 3.28 5.44; H22 -3.23 2.67 3.85; H23 -2.55 1.55 5.05; C24 -0.99 4.24 3.48; H25 -1.74 4.38 2.69; H26 0.00 4.44 3.04; H27 -1.18 5.00 4.26; C28 1.94 -0.30 3.35; H29 2.11 -0.08 2.27; H30 2.17 -1.38 3.43; C31 2.95 0.51 4.17; H32 2.76 0.31 5.24; C33 2.79 2.02 3.94; H34 1.80 2.38 4.25; H35 3.55 2.59 4.50; H36 2.92 2.26 2.87; C37 4.39 0.09 3.87; H38 4.53 -0.99 4.03; H39 4.63 0.31 2.81; H40 5.12 0.63 4.49; Ti41 -4.87 -1.84 1.48; C42 -6.94 -2.13 2.26; H43 -7.78 -2.84 2.35; H44 -6.29 -2.40 3.13; H45 -7.34 -1.12 2.43; Cl46 -4.63 0.28 2.51; Cl47 -4.12 -3.86 2.42; Cl48 -1.05 -1.71 2.27; Ti(s) -4.72 -1.78 -1.21; Al(s) -2.35 -0.86 -0.02; Al(s) -4.60 0.76 0.11; Al(s) -7.08 -2.66 0.14; Al(s) -4.77 -4.33 0.06; Al(s) -0.10 -2.53 0.09"}}, "notes": ["Whatever has over nine atoms other than H is in a wider cell than the rest. Each energy is taken against its own cell's clean slab."], "doubts": ["Some of these results are doubtful; see the notes after them."], "notes_on_the_results": {"doubts": ["Ti(CH3)Cl2* has a moment, but r²SCAN+rVV10 would make the whole slab a magnet. So that method ran without spin, and its energy includes rev-vdW-DF2's change with spin, of -0.01 eV.", "Ti(CH3)Cl2* has a moment in RPBE that differs from rev-vdW-DF2's by over 2 μB, so that energy may include the slab's own magnetism."]}, "run_times": ["a search for a fragment's poses with the learned potential PET-MAD (152 atoms): 2,538 s on 16 vCPUs (AMD EPYC).", "a search for a step's saddles with the learned potential PET-MAD (160 atoms): 7,941 s on 16 vCPUs (AMD EPYC).", "rev-vdW-DF2 search for a saddle and its ends in our DFT code, with the learned potential PET-MAD choosing the steps, 2 runs (160 atoms): 6,222 to 7,355 s each on 16 vCPUs (AMD EPYC, Intel Xeon).", "rev-vdW-DF2 relaxation of a slab in our DFT code (112 atoms): 58 s on 16 vCPUs (AMD EPYC).", "rev-vdW-DF2 single point on a slab in our DFT code, with a search for lower electronic states, 3 runs (112 to 160 atoms): 33 to 1,014 s each on 16 vCPUs (AMD EPYC).", "r²SCAN+rVV10 single point on a slab in our DFT code, with a search for lower electronic states, 2 runs (112 to 160 atoms): 129 to 614 s each on 16 vCPUs (AMD EPYC, Intel Xeon).", "optB88-vdW single point on a slab in our DFT code, with a search for lower electronic states, 2 runs (112 to 160 atoms): 51 to 81 s each on 16 vCPUs (AMD EPYC).", "RPBE single point on a slab in our DFT code, with a search for lower electronic states, 2 runs (112 to 160 atoms): 43 to 94 s each on 16 vCPUs (AMD EPYC, Intel Xeon).", "searches for saddles and their ends with a learned potential, and not DFT (160 atoms): 67 s on one shared H100.", "rev-vdW-DF2 force constants of an adsorbate by finite differences in our DFT code, 8 runs (160 atoms): 1,227 to 2,528 s each on 16 vCPUs (AMD EPYC, Intel Xeon)."]}